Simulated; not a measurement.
{"formula": "Li2Fe3SnO8", "space_group": "Cc", "property": "magnetic ground state among collinear orders", "method": {"name": "r²SCAN+U (U = 2.5 eV on Fe)", "program": "dft", "known_error": "On oxides and halides with a U in our tests, it told rightly whether a magnet has a net moment or is an antiferromagnet in 158 of 184, missed measured ordered moments by 0.3 μB on average, and gave an order to 10 of 11 that really have none. Its competing phases and elements may have used any of our builds. Put on one zero, their energies agreed within 0.13 meV per atom in nine of ten, but about one magnetic run in fifty ended in another state."}, "notes": ["The moments are spins alone, and a site's is that within a sphere whose radius is about 0.4 of its atom's shortest bond.", "A label such as Fe1 counts that element's sites, in the structure's order.", "The values with spin–orbit coupling rest on a further run, with no atom moved and the spins started along c. All the others leave it out.", "In our tests on oxides, the gap in r²SCAN with a U missed measured ones by 0.5 eV on average, and was about as often too wide as too narrow."], "caution": "Some of these results are doubtful; see the notes after them.", "structure": {"cell": {"a": 5.966, "b": 10.189, "c": 9.651, "beta": 91.05}, "sites": [["Li", "4a", 0, 0.0032, 0], ["Li", "4a", 0.0012, 0.3344, 0.5982], ["Fe", "4a", 0.0046, 0.1691, 0.2811], ["Fe", "4a", 0.2471, 0.4163, 0.2775], ["Fe", "4a", 0.256, 0.0855, 0.7776], ["Sn", "4a", 0.0069, 0.3308, 0.0029], ["O", "4a", 0.0048, 0.3231, 0.3851], ["O", "4a", 0.0061, 0.1614, 0.8915], ["O", "4a", 0.2325, 0.2589, 0.1524], ["O", "4a", 0.2368, 0.0846, 0.3952], ["O", "4a", 0.2546, 0.4221, 0.8967], ["O", "4a", 0.2869, 0.2493, 0.6571], ["O", "4a", 0.4935, 0.0185, 0.6513], ["O", "4a", 0.4998, 0.4906, 0.6871]], "relaxed_in": "r²SCAN+U (U = 2.5 eV on Fe)", "starting_structure": "a calculated one from the Materials Project"}, "values": {"magnetic_order": "ferrimagnetic", "kind_of_order_is_decided_in_this_method": false, "net_moment_μB_per_formula_unit": 4.0, "magnetisation_T": 0.32, "site_moments_μB": {"Fe1": 3.4, "Fe2": 3.97, "Fe3": -3.97, "O5": 0.19, "O4": -0.07, "O6": -0.11, "O3": 0.23}, "with_spin_orbit": {"sizes_of_spin_moments_μB": {"Fe": {"from": 3.4, "to": 3.97}, "O": {"from": 0.0, "to": 0.23}}, "net_spin_moment_μB_per_formula_unit": 4.0}, "without_it_on_the_same_k_points": {"sizes_of_spin_moments_μB": {"Fe": {"from": 3.4, "to": 3.97}, "O": {"from": 0.0, "to": 0.23}}, "net_spin_moment_μB_per_formula_unit": 4.0}, "list_of_orders": [{"order": "spins opposed in none of the Fe–Fe pairs at 2.91 Å, none at 5.12 Å and all at 5.15 Å", "energy_meV_per_magnetic_atom": -4.4}, {"order": "spins opposed in none of the Fe–Fe pairs at 2.91 Å, none at 5.12 Å and half at 5.15 Å", "energy_meV_per_magnetic_atom": -2.1}, {"order": "parallel spins", "energy_meV_per_magnetic_atom": 0}, {"order": "spins opposed in 1/3 of the Fe–Fe pairs at 2.91 Å, 1/3 at 5.12 Å and 1/3 at 5.15 Å", "energy_meV_per_magnetic_atom": 8.1}, {"order": "the ground state's order (spins opposed in 2/3 of the Fe–Fe pairs at 2.91 Å, 2/3 at 5.12 Å and 1/3 at 5.15 Å)", "energy_meV_per_magnetic_atom": 18.3}]}, "ground_state": {"method": "r²SCAN+U", "program": "dft", "energy_above_hull_meV_per_atom": 44}, "notes_on_the_results": {"notes": ["By their coarse meshes of k-points, the list's energies can be several meV off.", "The crystal's relaxation began in space group P6_3mc with 28 atoms in the primitive cell, and didn't keep that symmetry.", "Learned potentials relaxed some other structures of this formula and put them higher, and DFT didn't calculate them, so one may still be lower.", "The magnetic order is undecided, since the runs disagree on how the lowest states rank. One of them has a net moment of 4.7 μB per formula unit, and the values are for another. Spins are opposed in all of the Fe1–Fe3 pairs at 2.91 Å and in all of the Fe2–Fe3 pairs at 2.93 Å.", "This is the lowest state found from 15 collinear starts. The list's distances and energies, per Fe, are from rougher runs with fewer k-points, on the structure relaxed from parallel spins. With the two compared states relaxed and with the full k-points, this state lies 12.9 meV per Fe below parallel spins. The order that is lowest in the list ends 7.6 meV per Fe above this one. The list leaves out further states, from +8.3 up.", "This order ends lower than in the list, after a relaxation that strains the crystal by up to 1.3% and shifts atoms by up to 0.11 Å.", "The electrons with a U may settle in several states, and this is the lowest that a search found in this cell."]}}